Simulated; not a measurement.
{"formula": "Cu2CoGeS4", "space_group": "I-42m", "property": "altermagnetism and spin splitting", "method": {"name": "r²SCAN", "program": "dft", "known_error": "Its classing of a given order agreed with a second analysis for all 137 antiferromagnets in our tests, so it is as sure as the calculated order and structure."}, "notes": ["These values belong to the calculated collinear order, which may well not be the real one, and another order would have others.", "In the calculated order, spins are opposed in half of the Co–Co pairs at 5.25 Å and in half at 6.44 Å. The real crystal's pattern can be another.", "The remaining notes are on the crystal's structure and ground state.", "r²SCAN can choose the wrong magnetic order, or give one to a crystal that really has none."], "caution": "The crystal's structure or ground state is in some doubt; see the notes after the results.", "values": {"is_altermagnet": false, "largest_spin_moment_within_a_sphere_μB": 2.25}, "structure": {"cell": {"a": 5.249, "c": 10.532}, "sites": [["Cu", "4d", 0, 0.5, 0.25], ["Co", "2a", 0, 0, 0], ["Ge", "2b", 0, 0, 0.5], ["S", "8i", 0.2475, 0.2475, 0.3745]], "relaxed_in": "r²SCAN", "starting_structure": "a measured one from the Crystallography Open Database"}, "ground_state": {"method": "r²SCAN", "program": "dft", "energy_above_hull_meV_per_atom": 0, "magnetic_order": "antiferromagnetic"}, "notes_on_the_results": {"notes": ["It isn't an altermagnet, since a translation takes one spin's atoms to the other's, which makes the two spins' bands the same at every k-point. None of the orders that were searched is one.", "The remaining notes are on the crystal's structure and ground state.", "Without a U, the gap in r²SCAN of a compound with moments on an open d shell can be several times too narrow."]}}